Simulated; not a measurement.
{"formula": "CsRu2O8", "space_group": "R-3m", "property": "electric field gradients and quadrupole couplings", "method": {"name": "r²SCAN", "program": "dft", "known_error": "In our tests on 74 crystals, none a known magnet or with a U, 83 quadrupole couplings lay typically 10% from the measured ones, but small ones can be far off, and in four salts with nearly degenerate d orbitals Fe's Mössbauer splittings were mostly 1.6 to 3 times too large."}, "notes": ["The gradients are for atoms at rest. Vzz is the tensor's principal value of largest size. A coupling is the size of eQVzz/h, for the isotope's tabulated quadrupole moment Q (Stone, IAEA, INDC(NDS)-0833, 2021). A site's number counts its element's sites in the structure's order.", "The gradients are those of the magnetic state, whose order, uneven filling of the orbitals or slight distortion can give a site a gradient or an asymmetry that the structure's symmetry forbids. Where it makes a site's atoms differ, the largest is given. An NQR line leaves out the hyperfine field of that order, which would split it.", "The remaining notes are on the crystal's structure and ground state.", "Without a U, r²SCAN can turn an insulating oxide or halide with moments into a metal.", "r²SCAN can give a metal moments that are too large, or that the real one lacks, and can choose the wrong order."], "caution": "Some of these results are doubtful; see the notes after them.", "structure": {"cell": {"a": 5.832, "c": 20.975}, "sites": [["Cs", "3a", 0, 0, 0], ["Ru", "6c", 0, 0, 0.2302], ["O", "6c", 0, 0, 0.1488], ["O", "18h", 0.158, 0.842, 0.2585]], "relaxed_in": "r²SCAN", "starting_structure": "a calculated one from the Alexandria database"}, "values": {"sites": {"Cs": {"Vzz_1e21_V_per_m2": -2.51, "asymmetry": 0.0, "isotope": "133Cs", "quadrupole_coupling_size_MHz": 0.208, "highest_NQR_line_MHz": 0.045}, "Ru": {"Vzz_1e21_V_per_m2": -2.22, "asymmetry": 0.01, "isotope": "101Ru", "quadrupole_coupling_size_MHz": 24.7, "highest_NQR_line_MHz": 7.4}, "O1": {"Vzz_1e21_V_per_m2": 6.64, "asymmetry": 0.0, "Vzz_axis": "along c (towards a neighbouring Ru)", "isotope": "17O", "quadrupole_coupling_size_MHz": 4.11, "highest_NQR_line_MHz": 1.23}, "O2": {"Vzz_1e21_V_per_m2": 6.32, "asymmetry": 0.04, "Vzz_axis": "towards a neighbouring Ru", "isotope": "17O", "quadrupole_coupling_size_MHz": 3.91, "highest_NQR_line_MHz": 1.17}}}, "ground_state": {"method": "r²SCAN", "program": "dft", "energy_above_hull_meV_per_atom": 26, "magnetic_order": "ferromagnetic"}, "notes_on_the_results": {"notes": ["By Löwdin's projections, O1's p orbital along the axis of Vzz holds 1.41 electrons, and the two across it 1.61 each on average; O2's p orbital along the axis of Vzz holds 1.41 electrons, and the two across it 1.59 each on average. These counts move charge from anions to cations, so they compare only between sites with like neighbours, and to about 0.03 electron. In our tests such counts followed large changes of a gradient, but not always those of about 10%.", "At Cs and Ru, a coarser mesh of k-points may change the gradient by up to a quarter, or by 0.04 × 10²¹ V/m² where it is small.", "The remaining notes are on the crystal's structure and ground state.", "The crystal's relaxation began in space group C2/m with 11 atoms in the primitive cell, and ended within 0.03 Å of the higher symmetry of space group R-3m.", "The ground state's Fermi level lies about 0.2 eV above a gap of about 2.6 eV, with 1 electron between them for every 11 atoms."]}, "run_times": {"this_property": ["r²SCAN single point with electric field gradients, 2 runs (11 atoms, spin-polarised): 82 s (500 k-points) and 1.7 min (968 k-points) on 16 vCPUs (Intel Xeon).", "r²SCAN single point (11 atoms, 576 k-points, spin-polarised): 61 s on 16 vCPUs (Intel Xeon).", "Together these used 65 vCPU-minutes."]}}